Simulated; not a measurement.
{"formula": "HgCd4Se5", "space_group": "R3m", "property": "Seebeck coefficient against doping and temperature", "of": {"carriers": "holes"}, "method": {"name": "Boltzmann equation at a constant relaxation time, on r²SCAN's bands with spin–orbit coupling and without rVV10", "program": "The DFT code and BoltzTraP2 26.3.1", "known_error": "In our tests on 18 doped crystals with gaps under 1 eV in r²SCAN, it missed 76 measured coefficients by 24 μV/K in the median, and nine in ten by under 100. Our checks add no k-points between the lines that a note describes, so a value can occasionally be off by several times what they show, above all where many bands cross near an edge, as in a supercell."}, "notes": ["The undoped values hang on the gap, and the coefficient above all on the assumption that electrons and holes have the same relaxation time. At 300 K they hold only for a perfect crystal, since a real one's defects can outnumber so few carriers.", "Each mass is that of one parabolic band with as many holes and the same conductivity or Seebeck coefficient. Those are of the holes alone, and count the undoped crystal's own among them.", "The values without an axis are for grains of all orientations side by side.", "While one sign of carrier conducts, the coefficient depends on how the relaxation time changes with energy, and not on its length. The second set of values has scattering in proportion to the density of states, which in doped crystals missed measurements by more, nearly always falling short, and sometimes had the wrong sign.", "Doping only moves the Fermi level in the static crystal's bands, which is crude at 10²¹ per cm³. Phonon drag and polarons are left out, and whether the crystal can be so doped or so heated isn't calculated."], "caution": "Some of these results are doubtful; see the notes after them.", "structure": {"cell": {"a": 4.322, "c": 52.879}, "sites": [["Hg", "3a", 0, 0, 0], ["Cd", "3a", 0, 0, 0.1997], ["Cd", "3a", 0, 0, 0.4], ["Cd", "3a", 0, 0, 0.5995], ["Cd", "3a", 0, 0, 0.7999], ["Se", "3a", 0, 0, 0.0503], ["Se", "3a", 0, 0, 0.2497], ["Se", "3a", 0, 0, 0.45], ["Se", "3a", 0, 0, 0.6494], ["Se", "3a", 0, 0, 0.8499]], "relaxed_in": "r²SCAN+rVV10", "starting_structure": "a calculated one from the Alexandria database"}, "values": {"net_doping_per_cm3": [1e+18, 1e+19, 1e+20, 1e+21], "seebeck_coefficient_microvolt_per_K": {"300 K": [441, 250, 104, 43], "600 K": [322, 359, 186, 82], "900 K": [-181, 300, 249, 117]}, "seebeck_coefficient_with_scattering_by_density_of_states_microvolt_per_K": {"300 K": [375, 186, 58, 12], "600 K": [-416, 184, 119, 30], "900 K": [-245, -304, 111, 50]}, "seebeck_coefficient_by_axis_microvolt_per_K": {"a": {"300 K": [438, 247, 101, 38], "600 K": [366, 355, 182, 75], "900 K": [-150, 320, 243, 112]}, "c": {"300 K": [538, 345, 147, 73], "600 K": [-42, 416, 237, 120], "900 K": [-271, 142, 307, 147]}}, "conductivity_over_relaxation_time_1e18_per_ohm_m_s": {"300 K": [0.038, 0.36, 2.6, 19], "600 K": [0.035, 0.27, 2.4, 19], "900 K": [0.26, 0.28, 2.2, 19]}, "conductivity_over_relaxation_time_by_axis_1e18_per_ohm_m_s": {"a": {"300 K": [0.056, 0.52, 3.7, 25], "600 K": [0.047, 0.38, 3.3, 25], "900 K": [0.29, 0.37, 3.0, 24]}, "c": {"300 K": [0.0036, 0.037, 0.51, 7.6], "600 K": [0.011, 0.05, 0.54, 8.1], "900 K": [0.2, 0.095, 0.62, 8.3]}}, "undoped_seebeck_coefficient_microvolt_per_K": {"300 K": -595, "600 K": -317, "900 K": -223}, "undoped_seebeck_coefficient_with_scattering_by_density_of_states_microvolt_per_K": {"300 K": -690, "600 K": -331, "900 K": -216}, "undoped_seebeck_coefficient_by_axis_microvolt_per_K": {"a": {"300 K": -544, "600 K": -293, "900 K": -207}, "c": {"300 K": -734, "600 K": -382, "900 K": -267}}, "undoped_conductivity_over_relaxation_time_1e18_per_ohm_m_s": {"300 K": 0.00033, "600 K": 0.053, "900 K": 0.35}, "undoped_conductivity_over_relaxation_time_by_axis_1e18_per_ohm_m_s": {"a": {"300 K": 0.00036, "600 K": 0.058, "900 K": 0.38}, "c": {"300 K": 0.00026, "600 K": 0.043, "900 K": 0.28}}, "undoped_carriers_of_each_sign_per_cm3": {"300 K": 750000000000000.0, "600 K": 1.5e+17, "900 K": 1.2e+18}, "fermi_level_below_the_valence_band_top_eV": {"300 K": [-0.07, -0.01, 0.08, 0.32], "600 K": [-0.21, -0.09, 0.05, 0.31], "900 K": [-0.33, -0.19, 0.0, 0.29]}, "conductivity_mass_in_electron_masses": {"300 K": [0.73, 0.78, 1.1, 1.5], "600 K": [1.0, 1.0, 1.2, 1.5], "900 K": [1.2, 1.2, 1.3, 1.5]}, "seebeck_mass_in_electron_masses": {"300 K": [0.67, 0.68, 0.81, 1.4], "600 K": [0.82, 0.83, 0.92, 1.4], "900 K": [0.99, 0.99, 1.1, 1.5]}, "highest_power_factor_over_relaxation_time_1e10_W_per_m_K2_s": {"300 K": 3.4, "600 K": 13, "900 K": 26}, "doping_at_that_power_factor_per_cm3": {"300 K": 1e+21, "600 K": 1e+21, "900 K": 1e+21}, "seebeck_coefficient_at_that_power_factor_microvolt_per_K": {"300 K": 43, "600 K": 82, "900 K": 117}, "with_a_coefficient_of_at_least_100_microvolt_per_K": {"highest_power_factor_over_relaxation_time_1e10_W_per_m_K2_s": {"300 K": 2.9, "600 K": 11}, "doping_at_that_power_factor_per_cm3": {"300 K": 6e+19, "600 K": 5e+20}, "seebeck_coefficient_at_that_power_factor_microvolt_per_K": {"300 K": 129, "600 K": 100}}, "gap_of_these_bands_eV": 0.42}, "ground_state": {"method": "r²SCAN+rVV10", "program": "dft", "energy_above_hull_meV_per_atom": 7, "magnetic_order": "none"}, "notes_on_the_results": {"notes": ["The undoped crystal's own electrons and holes change the coefficient by 10 μV/K or more up to 10¹⁸ per cm³ at 600 K and up to 10¹⁹ at 900 K, and the second set's often at heavier doping and lower temperature too. Those values, of which some even have their sign reversed, hang on the gap, and on giving electrons and holes the same relaxation time. r²SCAN usually makes a gap too narrow. HSE06 gives these bands a gap of 0.86 eV.", "The bands have a gap of 0.42 eV, against a gap of 0.52 eV without spin–orbit coupling.", "The sums count the calculated bands' states within 1.2 eV of the band edges, with BoltzTraP2's limit on the Fermi function's argument (fd._FD_XMAX) set to 60. For the second set, our script finds the mean squared velocity at each energy in bins of 0.005 meV, on up to eight randomly shifted k-meshes.", "BoltzTraP2 interpolated the bands from 427 k-points that symmetry leaves distinct, and misses further points near the edges by about 1 meV. The crystal's lattice planes lie up to 17.6 Å apart, so each k-point near a band edge was put on a line of 16 across the zone, at right angles to those planes. As a check, the sums were repeated with lines of half as many, and with a Fourier series that is smoother from one line to the next, each time with other random shifts. That changes the given tables of Seebeck coefficients and conductivities by 5% or less, with a coefficient's size taken as at least 86 μV/K and at most 500.", "The highest power factor is sought among the dopings of 10¹⁷ to 10²¹ per cm³ that give the coefficient the carriers' own sign, and leave the Fermi level within 0.5 eV of the gap. At 300, 600 and 900 K it is still rising at one of those limits. At 300 and 600 K its coefficient is under 100 μV/K in size, so the carriers' own conduction of heat would leave a poor thermoelectric.", "The remaining notes are on the crystal's structure and ground state.", "In r²SCAN+rVV10, a gap as narrow as this crystal's is often half the real one, or less."]}, "run_times": {"this_property": ["r²SCAN single point, 2 runs (10 atoms): 14 s (49 k-points) and 14 s (169 k-points) on 4 vCPUs (AMD EPYC).", "r²SCAN single point with band energies, 2 runs (10 atoms, 100 k-points): 17 s (bands at 7 k-points) and 33 s (bands at 55 k-points) on 4 vCPUs (AMD EPYC).", "r²SCAN+SOC single point with band energies, 6 runs (10 atoms, 100 k-points): from 26 s (bands at 21 k-points) to 3.2 min (bands at 181 k-points) on 16 vCPUs, summing to 7.2 min.", "BoltzTraP2, band interpolation and Boltzmann transport, 3 runs (10 atoms, 26 bands): from 36 s to 39 s (both of those: 427 irreducible k-points) on 4 vCPUs (Intel Xeon), summing to 1.9 min.", "Together these used 2.1 vCPU-hours."]}}